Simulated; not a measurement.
{"formula": "CoNi2", "space_group": "C2/m", "property": "magnetocrystalline anisotropy and orbital moments", "method": {"name": "r²SCAN with spin–orbit coupling, in the projected form, by second variation, summed by tetrahedra, without the spins' canting", "program": "dft", "known_error": "On 20 ferromagnetic metals in our tests, given their measured structures and orders, it had the measured easy direction for 16 and the anisotropy constant within a factor of two for 10, but another order can reverse its sign. r²SCAN has no unique form for spins that can tilt. On 60 random magnets with small cells, in the DFT code but with smearing, older PAW data and coarser k-meshes, the spin–orbit part in its multicollinear form, which we trust less, differed from the projected form's by a median of 21%, and had the other sign for 6."}, "notes": ["The anisotropy field is 2K/M, the magnetic hardness is √(K/μ₀M²), and the bound on the energy product is for a coercivity as large as that field.", "The anisotropy is for 0 K, and includes the dipolar energy. We haven't tested the orbital moments against measurements.", "An element's sites are numbered as they come in the structure.", "The remaining notes are on the crystal's structure and ground state.", "r²SCAN puts the magnetic metals Cr, Fe and Co too low in energy beside many of their compounds, so one that has been made can seem unstable, most of all where that element is among its competing phases.", "r²SCAN can give a metal moments that are too large, or that the real one lacks, and can choose the wrong order."], "caution": "Some of these results are doubtful; see the notes after them.", "values": {"anisotropy_constant_MJ_per_m3": 0.17, "anisotropy_energy_meV_per_magnetic_atom": 0.011, "easy_axis": "[1 0 −0.60]", "hard_axis": "b", "direction_is_clear_of_the_k_point_error": true, "anisotropy_field_T": 0.34, "magnetic_hardness_parameter": 0.37, "bound_on_the_energy_product_kJ_per_m3": 238, "spin_magnetisation_T": 1.22, "orbital_moments_μB": {"spins along [1 0 −0.60]": {"Co": 0.079, "Ni1": 0.046, "Ni2": 0.047}, "spins along [0.37 0 1]": {"Co": 0.077, "Ni1": 0.049, "Ni2": 0.046}}}, "structure": {"cell": {"a": 9.122, "b": 2.455, "c": 5.86, "beta": 104.78}, "sites": [["Co", "4i", 0.0277, 0, 0.3089], ["Ni", "4i", 0.3047, 0, 0.3599], ["Ni", "4i", 0.3634, 0, 0.9743]], "relaxed_in": "r²SCAN", "starting_structure": "a calculated one from the Alexandria database"}, "ground_state": {"method": "r²SCAN", "program": "dft", "energy_above_hull_meV_per_atom": 24, "magnetic_order": "ferromagnetic"}, "notes_on_the_results": {"notes": ["Spin–orbit coupling is added to the collinear state by second variation. In r²SCAN the spin moments within atomic spheres are Co 2.02, Ni1 0.78, Ni2 0.79 μB. The magnetic atoms are taken to be those of Co, Ni1 and Ni2.", "The easiest direction is [1 0 −0.60]. Spins along [0.37 0 1] cost 0.0109 meV per magnetic atom more, and along b, the hardest, 0.0481. The barrier between the first two is K = 0.166 MJ/m³, to within about 0.034 from the k-points and how they are summed.", "In meV per magnetic atom, the energy along [0.37 0 1] less that along [1 0 −0.60] is made of +0.0066 from spin–orbit coupling in second variation with smearing, +0.0044 from removing the smearing and −0.0002 from the dipolar fields between the atoms (without a sample's shape). Half the change in each element's spin–orbit energy is Co +0.0225, Ni −0.0155. That splits what two elements cause together equally between them, and would add up to the first part if second order were exact. The shares leave out what removing the smearing adds, so they are at best a rough guide to which element causes the anisotropy.", "Orbital moments are means over a site's atoms, projected on orthogonalised (Löwdin) atomic orbitals, in second variation, and positive where parallel to the atom's spin.", "The elements' parts nearly cancel, so second variation may be far off a self-consistent result.", "The dipolar part is summed over the spin density of the run without spin–orbit coupling. It leaves out each atom's field on itself, taking an atom to be all the points that lie nearest to it. With touching spheres as the atoms, it would be −0.0001 meV per magnetic atom, in place of −0.0002.", "In its projected form, r²SCAN sees the spin density only along the direction that is being tested, so a tilt of the spins away from that direction has no exchange field. Symmetry lets the spins cant when they lie along some of these directions. The projected form leaves out the energy of that canting, which can exceed the whole anisotropy, and reverse its sign.", "The finest k-mesh has 6,000 points. The directions' energies are summed on it by tetrahedra, which have no smearing but converge more slowly with the k-mesh. The density, the spin and orbital moments and the elements' shares have a Gaussian smearing of 0.1 eV. The PAW data and the cutoff, of 561 eV, are the defaults of the DFT code.", "The remaining notes are on the crystal's structure and ground state.", "Another structure of this formula, one from Alexandria in space group Immm, lies 18 meV per atom below the crystal."]}, "run_times": {"this_property": ["r²SCAN single point (6 atoms, 750 k-points, spin-polarised): 2.3 min on 4 vCPUs (Intel Xeon).", "NumPy and SciPy, dipolar sum over the spin density: 8 s on 4 vCPUs (Intel Xeon).", "r²SCAN single point with force-theorem magnetic anisotropy, continued from the converged state (6 atoms, 750 k-points, 6,000-point k-mesh for the non-self-consistent bands, spin-polarised): 12 min on 4 vCPUs (Intel Xeon).", "Together these used 58 vCPU-minutes."]}}